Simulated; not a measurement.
{"formula": "ZnIn2Sn", "space_group": "P4/mmm", "property": "optical response and colour of a metal", "method": {"name": "r²SCAN", "program": "dft", "known_error": "In our tests on 21 metals, its reflectance near 633 nm missed the measured one by 4 percentage points in the median, but by 19 to 28 in copper, TiN and AuAl₂, and in an earlier test by 38 in VN."}, "notes": ["The spectrum is that of independent particles, without local fields or spin–orbit coupling. The free electrons' damping isn't calculated, but taken as 0.1 eV. The transitions between bands are smeared by 0.1 eV, and their lifetimes, which would smooth peaks and dips, are left out.", "A reflectance is a flat surface's at normal incidence, and the colour is that of its mirror reflection in daylight. They and ε are means over polarisations. The film is free-standing and has that mean ε, and the sunlight is AM1.5G. The sphere is far smaller than the wavelength, and a value for a range is a mean over photon energy.", "The lowest plasmon is taken as the first energy at which ε₁ rises through zero with an ε₂ under 2, or under 5 if that zero is sharp. The strongest peak of energy loss can lie far higher. Over 8 eV ε₁ often grazes zero, so the plasmon can be many eV wide, and another zero could have counted. Its energy hasn't been tested against measurement.", "The remaining notes are on the crystal's structure and ground state.", "r²SCAN puts grey tin, the reference for Sn, about 0.1 eV per atom too far below white tin, the metal (against the real difference in Mehl et al., arXiv:2010.07168). So a metal's formation energy can be about 0.1 eV too high for each Sn atom, as our fit to measured intermetallics also finds, with a wide scatter. That changes its energy above the hull only where elemental Sn is a competing phase."], "structure": {"cell": {"a": 4.322, "c": 5.105}, "sites": [["Zn", "1a", 0, 0, 0], ["In", "2e", 0, 0.5, 0.5], ["Sn", "1c", 0.5, 0.5, 0]], "relaxed_in": "r²SCAN", "starting_structure": "a calculated one from the Alexandria database"}, "values": {"unscreened_plasma_energy_of_free_electrons_eV": 10.06, "polarisation_of_plasmon_and_onset": "none, as they are those of the mean ε", "lowest_plasmon_eV": 11.73, "interband_onset_eV": null, "reflectance_percent": {"450 nm": 89, "550 nm": 88, "633 nm": 86, "650 nm": 86}, "permittivity_at_633_nm": {"ε1": -42, "ε2": 24}, "interband_ε2": {"0.5 eV": 56, "0.75 eV": 39, "1 eV": 56, "1.25 eV": 55, "1.5 eV": 31, "2 eV": 22, "3 eV": 5.4, "5 eV": 1.1}, "plasmonic_quality_−ε1/ε2_at_633_nm": 1.7, "colour_CIELAB": {"L*": 95, "a*": -1, "b*": -1, "C*": 1}, "sunlight_absorbed_by_an_opaque_piece_percent": 11, "daylight_through_a_10_nm_film_percent": 11, "width_of_hyperbolic_range_eV": 0.0, "absorption_of_a_small_sphere_in_water_um2_per_um3": {"400 to 700 nm": 3.8, "700 to 1350 nm": 1.2}, "mean_interband_ε2_from_800_to_2500_nm": 46}, "ground_state": {"method": "r²SCAN", "program": "dft", "energy_above_hull_meV_per_atom": 162, "magnetic_order": "none"}, "notes_on_the_results": {"notes": ["The free electrons' plasma energy is 10.06 eV (10.0 across c and 10.2 along c). With the transitions between bands, the lowest plasmon lies at 11.73 eV, where the mean ε₁ rises through zero and ε₂, with the free electrons' part, is 0.22.", "Up to 8 eV, the mean ε₂ of the transitions between bands has a local peak of 60 at 1.1 eV. It is already over 1 at 0.3 eV, the lowest energy that is looked at, so no onset is given. A clear window, in which it stays under 1 just above the plasmon, is looked for only where the plasmon lies under 5 eV.", "At 633 nm, depending on the polarisation, it reflects 85% across c and 89% along c, a contrast of 4 points.", "The absorption of a small sphere of it in water has no strong, clear peak between 0.5 and 5 eV, but rises to 60 μm² per μm³ by 5 eV. The sphere's plasmon needs ε₁ near −3.5 and a small ε₂."]}, "run_times": {"this_property": ["r²SCAN single point with independent-particle optics (4 atoms, 588 k-points, 294-point k-mesh for the optics, 56 bands, k·p interpolation between the k-points): 23 s on 4 vCPUs (AMD EPYC)."]}}